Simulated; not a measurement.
{"formula": "YScPt2Sb2", "space_group": "Pm", "property": "electric field gradients and quadrupole couplings", "method": {"name": "r²SCAN", "program": "dft", "known_error": "In our tests on 74 crystals, 83 quadrupole couplings of various elements lay typically 10% from the measured ones, and within 25% four times in five, though small ones can be far off."}, "notes": ["The gradients are for atoms at rest. Vzz is the tensor's principal value of largest size. A coupling is the size of eQVzz/h, for the isotope's tabulated quadrupole moment Q (Stone, IAEA, INDC(NDS)-0833, 2021). A site's number counts its element's sites in the structure's order.", "Spin–orbit coupling is left out, which can move the gradients at and beside Pt and Sb. In our tests it moved some heavy elements' by next to nothing, and Bi's in Bi₂Se₃ by over half.", "The remaining notes are on the crystal's structure and ground state.", "With spin–orbit coupling a gap in r²SCAN is usually too narrow, so it needn't be nearer the real one than the gap without."], "caution": "Some of these results are doubtful; see the notes after them.", "values": {"sites": {"Y1": {"Vzz_1e21_V_per_m2": 0.52, "asymmetry": 0.53}, "Y2": {"Vzz_1e21_V_per_m2": -1.17, "asymmetry": 0.16}, "Y3": {"Vzz_1e21_V_per_m2": -0.77, "asymmetry": 0.58}, "Y4": {"Vzz_1e21_V_per_m2": 0.61, "asymmetry": 0.01}, "Sc1": {"Vzz_1e21_V_per_m2": -0.197, "asymmetry": 0.82, "isotope": "45Sc", "quadrupole_coupling_size_MHz": 1.05, "highest_NQR_line_MHz": 0.209}, "Sc2": {"Vzz_1e21_V_per_m2": 0.31, "asymmetry": 0.86, "isotope": "45Sc", "quadrupole_coupling_size_MHz": 1.66, "highest_NQR_line_MHz": 0.328}, "Sc3": {"Vzz_1e21_V_per_m2": 0.38, "asymmetry": 0.36, "isotope": "45Sc", "quadrupole_coupling_size_MHz": 2.02, "highest_NQR_line_MHz": 0.426}, "Sc4": {"Vzz_1e21_V_per_m2": 0.44, "asymmetry": 0.86, "isotope": "45Sc", "quadrupole_coupling_size_MHz": 2.32, "highest_NQR_line_MHz": 0.457}, "Pt1": {"Vzz_1e21_V_per_m2": null}, "Pt2": {"Vzz_1e21_V_per_m2": null}, "Pt3": {"Vzz_1e21_V_per_m2": null}, "Pt4": {"Vzz_1e21_V_per_m2": null}, "Pt5": {"Vzz_1e21_V_per_m2": null}, "Pt6": {"Vzz_1e21_V_per_m2": null}, "Pt7": {"Vzz_1e21_V_per_m2": null}, "Pt8": {"Vzz_1e21_V_per_m2": null}, "Sb1": {"Vzz_1e21_V_per_m2": -6.09, "asymmetry": 0.29, "Vzz_axis": "at 56° to its shortest bond (to Pt)", "isotope": "121Sb", "quadrupole_coupling_size_MHz": 80.0, "highest_NQR_line_MHz": 23.6}, "Sb2": {"Vzz_1e21_V_per_m2": -3.66, "asymmetry": 0.3, "Vzz_axis": "at 32° to its shortest bond (to Pt)", "isotope": "121Sb", "quadrupole_coupling_size_MHz": 48.1, "highest_NQR_line_MHz": 14.2}, "Sb3": {"Vzz_1e21_V_per_m2": -3.15, "asymmetry": 0.82, "Vzz_axis": "at 53° to its shortest bond (to Pt)", "isotope": "121Sb", "quadrupole_coupling_size_MHz": 41.4, "highest_NQR_line_MHz": 11.3}, "Sb4": {"Vzz_1e21_V_per_m2": 2.68, "asymmetry": 0.25, "Vzz_axis": "at 86° to its shortest bond (to Pt)", "isotope": "121Sb", "quadrupole_coupling_size_MHz": 35.1, "highest_NQR_line_MHz": 10.4}, "Sb5": {"Vzz_1e21_V_per_m2": 3.36, "asymmetry": 0.37, "Vzz_axis": "at 54° to its shortest bond (to Pt)", "isotope": "121Sb", "quadrupole_coupling_size_MHz": 44.2, "highest_NQR_line_MHz": 12.9}, "Sb6": {"Vzz_1e21_V_per_m2": 2.99, "asymmetry": 0.7, "Vzz_axis": "along c", "isotope": "121Sb", "quadrupole_coupling_size_MHz": 39.3, "highest_NQR_line_MHz": 10.9}, "Sb7": {"Vzz_1e21_V_per_m2": 6.75, "asymmetry": 0.05, "Vzz_axis": "at 53° to its shortest bond (to Pt)", "isotope": "121Sb", "quadrupole_coupling_size_MHz": 88.6, "highest_NQR_line_MHz": 26.6}, "Sb8": {"Vzz_1e21_V_per_m2": 2.73, "asymmetry": 0.36, "Vzz_axis": "towards a neighbouring Pt", "isotope": "121Sb", "quadrupole_coupling_size_MHz": 35.9, "highest_NQR_line_MHz": 10.5}}}, "structure": {"cell": {"a": 9.158, "b": 4.574, "c": 13.724, "beta": 109.41}, "sites": [["Y", "1a", 0, 0, 0], ["Y", "1a", 0.2502, 0, 0.498], ["Y", "1a", 0.5024, 0, 0.9998], ["Y", "1b", 0.1242, 0.5, 0.7469], ["Sc", "1a", 0.7472, 0, 0.496], ["Sc", "1b", 0.3766, 0.5, 0.2498], ["Sc", "1b", 0.6262, 0.5, 0.7463], ["Sc", "1b", 0.8747, 0.5, 0.2502], ["Pt", "1a", 0.1875, 0, 0.8737], ["Pt", "1a", 0.4418, 0, 0.3701], ["Pt", "1a", 0.6859, 0, 0.8661], ["Pt", "1a", 0.9294, 0, 0.3708], ["Pt", "1b", 0.0665, 0.5, 0.133], ["Pt", "1b", 0.3244, 0.5, 0.6264], ["Pt", "1b", 0.5679, 0.5, 0.1322], ["Pt", "1b", 0.8036, 0.5, 0.6178], ["Sb", "1a", 0.1258, 0, 0.2512], ["Sb", "1a", 0.3793, 0, 0.7484], ["Sb", "1a", 0.6262, 0, 0.2504], ["Sb", "1a", 0.8694, 0, 0.7433], ["Sb", "1b", 0.2524, 0.5, 0.0032], ["Sb", "1b", 0.5019, 0.5, 0.495], ["Sb", "1b", 0.751, 0.5, 0.9988], ["Sb", "1b", 0.994, 0.5, 0.4956]], "relaxed_in": "r²SCAN", "starting_structure": "a calculated one from the Open Quantum Materials Database"}, "ground_state": {"method": "r²SCAN", "program": "dft", "energy_above_hull_meV_per_atom": 10, "magnetic_order": "none"}, "notes_on_the_results": {"notes": ["In 10²¹ V/m², Vzz comes out as −1.23 (asymmetry 0.14) at Pt1, −4.9 (asymmetry 0.04) at Pt2, −7.76 (asymmetry 0.82) at Pt3, −5.35 (asymmetry 0.20) at Pt4, −7.79 (asymmetry 0.85) at Pt5, +9.74 (asymmetry 0.17) at Pt6, −8.3 (asymmetry 0.81) at Pt7 and −4.4 (asymmetry 0.06) at Pt8. That isn't given as a value, since it's what is left of large parts that cancel, on which our codes have disagreed.", "By Löwdin's projections, Sb1's p orbital along the axis of Vzz holds 1.26 electrons, and the two across it 1.25 each on average; Sb2's p orbital along the axis of Vzz holds 1.25 electrons, and the two across it 1.24 each on average; Sb7's p orbital along the axis of Vzz holds 1.25 electrons, and the two across it 1.26 each on average. These counts move charge from anions to cations, so they compare only between sites with like neighbours, and to about 0.03 electron. In our tests an imbalance of under 0.2 electron followed the gradient poorly.", "Where the asymmetry is near 1, Vzz's sign and axis say little.", "The remaining notes are on the crystal's structure and ground state.", "The ground state's band edges weren't searched for again with spin–orbit coupling, so its gap with that may be too wide.", "Without spin–orbit coupling, a narrow gap in r²SCAN of a compound of Sb, Te, Hg or Tl can be too wide as well as too narrow."]}, "run_times": {"this_property": ["r²SCAN single point with electric field gradients (24 atoms, 80 k-points): 32 s on 16 vCPUs (AMD EPYC).", "r²SCAN single point (24 atoms, 80 k-points): 54 s on 16 vCPUs (AMD EPYC).", "Together these used 23 vCPU-minutes."]}}